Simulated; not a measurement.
{"material": "Hf0.5Zr0.5O2 with N on 6.25% of the anion sites and compensating vacancies on 3.12% of the O sites, stress-free", "series": ["Hf0.5Zr0.5O2 with 2n N on anion sites and n anion vacancies, in a cell of 32 formula units, stress-free: the number n changes", "Fluorite oxides with 4 N on anion sites and 2 anion vacancies, in a cell of 32 formula units, stress-free: the host changes"], "method": "Plane-wave PAW DFT in our DFT code, with static nuclei, in a neutral periodic cell of 32 formula units, Hf16Zr16O58N4. Structures were searched with the learned potential PET-MAD, which also proposed the steps, and relaxed on r²SCAN+rVV10's forces at the k-point (¼, ¼, ¼). Values in r²SCAN, PBEsol and LDA are each relaxed again in that functional, on its own lattice, and HSE06's are single points on the r²SCAN+rVV10 structures. Energies, gaps and charges are taken on four k-points that include Γ, after a search for lower electronic states, which also tries spin in the main method, and in the others if the gap is narrow. A gap is between the last filled and the first empty level there, a defect's included. The smooth cutoff is centred at 570 eV, or 510 eV in HSE06. The cell's edges are free and its angles held, but for the monoclinic phase's own. The polar phase's long axis is a, its polar and spacer layers alternate along b, and its polar axis is c. Space groups are those of the pure oxides. Each phase was tested for a plateau by relaxing its atoms further, towards 0.001 eV/Å, and then its cell if they moved, and any fall of over 0.5 meV per formula unit was kept. The cations are in one fixed quasi-random arrangement. Coordinations are Hoppe's effective ones, with their weighted bond lengths. PET-MAD tried each compensating vacancy or guest anion on each site in turn, separately in each stress-free phase. With several such vacancies that reaches only a few of their arrangements, so a phase's lowest one may lie several to tens of meV per formula unit under the one that is given. The search for the tetragonal phase leans against forms in which Hf and Zr lose their eighth bond, and of two searches for a sevenfold phase, one that keeps it whole is preferred to one that half collapses. Two cells' levels are lined up by the mean electrostatic potential at their O atoms. There is no vibrational, surface or interface energy.", "known_errors": ["The checks against measurements give mean differences, for r²SCAN+rVV10 unless another method is named. Our marks were set beforehand. A value's is in brackets, and changes between compositions or stresses have to be within 50% of their size, with 80% going the right way.", "The polar phase's lattice constants, against measured ones of HfO2 with Ce, Y or Zr and of ZrO2: 0.6% off on 16 values (mark 1%). This met our marks.", "The HSE06 gap, against a film of Hf0.5Zr0.5O2: 6% too high on 1 value (mark 10%). This met our marks.", "The tetragonal phase's energy over the monoclinic's at 0 K, against the heats of that change in hot HfO2 and ZrO2: 28% too high on 2 values (mark 30%); the change is 98% off. This missed our marks.", "Whether the dopants with which one lab found a high remanent polarisation (Y, La, Sr, Ba, Nd, Sm and Er) favour polar over monoclinic HfO2, at 6.25%, more than those with a low one (Al, Ga, In, Mg, Co and Ni): 42 of 42 pairs go the right way. This met our marks. The order within either group wasn't tested.", "Which way HfO2's phases move with more Y, Sr, Ba, Mg or Ce, against experiment: 5 of 6 go the right way. This met our marks. The wrong one is Mg's.", "Other dopants weren't checked, nor the effects of vacancies or strain.", "VASP's r²SCAN+rVV10 differs by 6% on 23 energies (of 36 meV per formula unit on average).", "In undoped crystals, on 33 energies (of 47 meV per formula unit on average), the differences from the RPA are 6% for r²SCAN+rVV10, 33% for r²SCAN, 13% for PBEsol, 35% for LDA and 50% for HSE06.", "A doped cell's stress-free phases are searched twice, the second time harder. So a lower form may remain.", "Another quasi-random arrangement of the dopants changed 84 energies between phases by 24% on average, and 28 meV per formula unit at most."], "energy_over_the_polar_phase_meV_per_formula_unit": {"monoclinic (P2₁/c)": {"r²SCAN+rVV10": -40.5, "r²SCAN": -59.7, "PBEsol": -62.5, "LDA": -46.3, "HSE06": -74.3, "methods_agree_on_the_sign": "yes"}, "antipolar orthorhombic (Pbca)": {"r²SCAN+rVV10": 4.5, "r²SCAN": 6.8, "PBEsol": 5.1, "LDA": 6.9, "HSE06": 8.9, "methods_agree_on_the_sign": "yes"}, "tetragonal (P4₂/nmc)": {"r²SCAN+rVV10": 9.9, "r²SCAN": 14.0, "PBEsol": 7.7, "LDA": -3.3, "HSE06": 11.6, "methods_agree_on_the_sign": "no"}}, "lowest_of_these": {"r²SCAN+rVV10": "monoclinic", "r²SCAN": "monoclinic", "PBEsol": "monoclinic", "LDA": "monoclinic", "HSE06": "monoclinic"}, "changes": {"from": "Hf0.5Zr0.5O2, stress-free", "the monoclinic (P2₁/c) phase's energy over the polar phase's, in meV per formula unit": {"r²SCAN+rVV10": -1.6, "r²SCAN": -4.0, "PBEsol": -6.1, "LDA": -2.1, "HSE06": -8.7, "methods_agree_on_the_sign": "too close to tell"}, "the antipolar orthorhombic (Pbca) phase's energy over the polar phase's, in meV per formula unit": {"r²SCAN+rVV10": 21.3, "r²SCAN": 19.8, "PBEsol": 19.1, "LDA": 22.8, "HSE06": 19.4, "methods_agree_on_the_sign": "yes"}, "the tetragonal (P4₂/nmc) phase's energy over the polar phase's, in meV per formula unit": {"r²SCAN+rVV10": -44.0, "r²SCAN": -42.4, "PBEsol": -42.8, "LDA": -42.5, "HSE06": -42.6, "methods_agree_on_the_sign": "yes"}, "the polar phase's gap, in eV": {"r²SCAN+rVV10": -0.82, "r²SCAN": -0.82, "PBEsol": -0.74, "LDA": -0.7, "HSE06": -1.01, "methods_agree_on_the_sign": "yes"}, "the polar phase's last filled and first empty levels, in eV": {"HSE06": [0.63, -0.37]}}, "phases": {"polar orthorhombic (Pca2₁)": {"search": "PET-MAD relaxed 395 starts, of which 331 kept this phase, and r²SCAN+rVV10 refined 18.", "r²SCAN+rVV10": {"a_b_c_A": [5.211, 5.065, 5.081], "volume_per_cation_site_A3": 33.52, "by_element": {"Hf": {"coordination": 6.5, "bond_A": 2.127, "bader_charge_e": 2.7}, "Zr": {"coordination": 6.6, "bond_A": 2.152, "bader_charge_e": 2.66}, "N": {"coordination": 3.7, "bond_A": 2.168, "bader_charge_e": -1.77}, "O": {"coordination": 3.4, "bond_A": 2.137, "bader_charge_e": -1.36}}, "mean_anion_shifts_from_fluorite_A": {"tetragonal_along_a": 0.303, "polar_along_c": 0.226, "antipolar_along_c": 0.211}, "rms_shift_from_the_pure_phase_A": 0.18}, "r²SCAN": {"a_b_c_A": [5.229, 5.074, 5.094]}, "PBEsol": {"a_b_c_A": [5.203, 5.058, 5.073]}, "LDA": {"a_b_c_A": [5.149, 5.024, 5.032]}, "gap_eV": {"r²SCAN+rVV10": 3.76, "r²SCAN": 3.76, "PBEsol": 3.29, "LDA": 3.35, "HSE06": 4.71}, "lowest_sites_found": [{"what": "N", "bonded_sites": ["Hf", "Zr", "Zr", "Zr"], "nearest_vacancy_A": 2.5}, {"what": "anion vacancy", "bonded_sites": ["Hf", "Hf", "Zr"], "nearest_vacancy_A": 3.0}, {"what": "N", "bonded_sites": ["Hf", "Zr", "Zr"], "nearest_vacancy_A": 2.7}, {"what": "N", "bonded_sites": ["Hf", "Zr", "Zr", "Zr"], "nearest_vacancy_A": 2.5}, {"what": "N", "bonded_sites": ["Hf", "Hf", "Zr"], "nearest_vacancy_A": 2.7}, {"what": "anion vacancy", "bonded_sites": ["Hf", "Hf", "Zr"], "nearest_vacancy_A": 3.0}]}, "monoclinic (P2₁/c)": {"search": "PET-MAD relaxed 331 starts, of which 331 kept this phase, and r²SCAN+rVV10 refined 13.", "r²SCAN+rVV10": {"a_b_c_A": [5.308, 5.139, 5.189], "angles_deg": [90.0, 90.0, 99.6], "volume_per_cation_site_A3": 34.89, "by_element": {"Hf": {"coordination": 6.6, "bond_A": 2.131, "bader_charge_e": 2.7}, "Zr": {"coordination": 6.5, "bond_A": 2.137, "bader_charge_e": 2.64}, "O": {"coordination": 3.4, "bond_A": 2.134, "bader_charge_e": -1.35}, "N": {"coordination": 3.9, "bond_A": 2.135, "bader_charge_e": -1.74}}}, "r²SCAN": {"a_b_c_A": [5.325, 5.154, 5.197], "angles_deg": [90.0, 90.0, 99.7]}, "PBEsol": {"a_b_c_A": [5.3, 5.134, 5.185], "angles_deg": [90.0, 90.0, 99.8]}, "LDA": {"a_b_c_A": [5.255, 5.093, 5.147], "angles_deg": [90.0, 90.0, 99.9]}, "gap_eV": {"r²SCAN+rVV10": 3.48, "r²SCAN": 3.52, "PBEsol": 3.12, "LDA": 3.06, "HSE06": 4.45}, "last_filled_and_first_empty_levels'_shifts_from_the_polar_phase_eV": {"HSE06": [0.04, -0.23]}, "lowest_sites_found": [{"what": "N", "bonded_sites": ["Hf", "Hf", "Hf", "Zr"], "nearest_vacancy_A": 3.0}, {"what": "N", "bonded_sites": ["Zr", "Zr", "Zr", "Zr"], "nearest_vacancy_A": 2.5}, {"what": "anion vacancy", "bonded_sites": ["Zr", "Zr", "Zr"], "nearest_vacancy_A": 5.3}, {"what": "anion vacancy", "bonded_sites": ["Hf", "Hf", "Zr"], "nearest_vacancy_A": 5.3}, {"what": "N", "bonded_sites": ["Hf", "Hf", "Zr", "Zr"], "nearest_vacancy_A": 4.3}, {"what": "N", "bonded_sites": ["Hf", "Hf", "Zr", "Zr"], "nearest_vacancy_A": 2.5}]}, "antipolar orthorhombic (Pbca)": {"search": "PET-MAD relaxed 331 starts, of which 329 kept this phase, and r²SCAN+rVV10 refined 18.", "r²SCAN+rVV10": {"a_b_c_A": [5.208, 5.027, 5.099], "volume_per_cation_site_A3": 33.38, "by_element": {"Hf": {"coordination": 6.5, "bond_A": 2.131, "bader_charge_e": 2.69}, "Zr": {"coordination": 6.7, "bond_A": 2.148, "bader_charge_e": 2.67}, "O": {"coordination": 3.4, "bond_A": 2.137, "bader_charge_e": -1.36}, "N": {"coordination": 3.7, "bond_A": 2.158, "bader_charge_e": -1.76}}}, "r²SCAN": {"a_b_c_A": [5.218, 5.041, 5.112]}, "PBEsol": {"a_b_c_A": [5.2, 5.021, 5.091]}, "LDA": {"a_b_c_A": [5.16, 4.982, 5.05]}, "gap_eV": {"r²SCAN+rVV10": 3.35, "r²SCAN": 3.37, "PBEsol": 2.94, "LDA": 2.94, "HSE06": 4.2}, "last_filled_and_first_empty_levels'_shifts_from_the_polar_phase_eV": {"HSE06": [0.29, -0.22]}, "lowest_sites_found": [{"what": "N", "bonded_sites": ["Hf", "Hf", "Zr", "Zr"], "nearest_vacancy_A": 2.6}, {"what": "anion vacancy", "bonded_sites": ["Hf", "Hf", "Hf", "Zr"], "nearest_vacancy_A": 2.9}, {"what": "N", "bonded_sites": ["Hf", "Hf", "Zr"], "nearest_vacancy_A": 2.7}, {"what": "N", "bonded_sites": ["Hf", "Zr", "Zr", "Zr"], "nearest_vacancy_A": 3.7}, {"what": "N", "bonded_sites": ["Hf", "Hf", "Hf", "Hf"], "nearest_vacancy_A": 2.5}, {"what": "anion vacancy", "bonded_sites": ["Hf", "Hf", "Zr"], "nearest_vacancy_A": 2.9}]}, "tetragonal (P4₂/nmc)": {"search": "PET-MAD relaxed 331 starts, of which 331 kept this phase, and r²SCAN+rVV10 refined 18.", "r²SCAN+rVV10": {"a_b_c_A": [5.144, 5.079, 5.08], "volume_per_cation_site_A3": 33.18, "by_element": {"Hf": {"coordination": 6.6, "bond_A": 2.137, "bader_charge_e": 2.72}, "Zr": {"coordination": 6.8, "bond_A": 2.166, "bader_charge_e": 2.66}, "O": {"coordination": 3.4, "bond_A": 2.15, "bader_charge_e": -1.36}, "N": {"coordination": 3.9, "bond_A": 2.171, "bader_charge_e": -1.77}}, "rms_shift_from_the_pure_phase_A": 0.21, "share_of_Hf_and_Zr_with_eight_bonds_of_those_that_vacancies_allow": 0.79}, "r²SCAN": {"a_b_c_A": [5.164, 5.093, 5.092]}, "PBEsol": {"a_b_c_A": [5.131, 5.072, 5.072]}, "LDA": {"a_b_c_A": [5.075, 5.026, 5.03]}, "gap_eV": {"r²SCAN+rVV10": 3.97, "r²SCAN": 3.99, "PBEsol": 3.51, "LDA": 3.46, "HSE06": 4.96}, "last_filled_and_first_empty_levels'_shifts_from_the_polar_phase_eV": {"HSE06": [0.01, 0.26]}, "lowest_sites_found": [{"what": "N", "bonded_sites": ["Zr", "Zr", "Zr", "Zr"], "nearest_vacancy_A": 2.6}, {"what": "N", "bonded_sites": ["Hf", "Zr", "Zr", "Zr"], "nearest_vacancy_A": 2.6}, {"what": "anion vacancy", "bonded_sites": ["Hf", "Zr", "Zr", "Zr"], "nearest_vacancy_A": 5.7}, {"what": "N", "bonded_sites": ["Hf", "Hf", "Zr", "Zr"], "nearest_vacancy_A": 2.6}, {"what": "anion vacancy", "bonded_sites": ["Hf", "Hf", "Hf", "Zr"], "nearest_vacancy_A": 5.7}, {"what": "N", "bonded_sites": ["Hf", "Hf", "Zr", "Zr"], "nearest_vacancy_A": 2.6}]}, "non-polar orthorhombic (Pbcn)": {"search": "PET-MAD relaxed 875 starts, of which 18 kept this phase, and r²SCAN+rVV10 refined 2.", "not_found": "In r²SCAN+rVV10 it relaxed to a structure nearer to the tetragonal phase. It ended 0.22 Å rms from the pure tetragonal phase, with 0 atoms over 0.7 Å from its sites, and 14% of the way to the polar phase. That end lies at +53.2 meV per formula unit from the polar phase."}}, "r²SCAN+rVV10_structure_of_the_polar_phase": {"cell_A": [[10.421, 0.0, 0.0], [0.0, 10.129, 0.0], [0.0, 0.0, 10.162]], "fractional_positions": {"Hf": "0.0063 0.0155 0.0028; 0.0159 0.0102 0.4905; 0.9831 0.2416 0.7466; 0.0161 0.5046 0.5032; 0.9763 0.7297 0.2547; 0.2671 0.2431 0.5029; 0.2598 0.7464 0.4967; 0.4888 0.2442 0.2518; 0.4843 0.2421 0.7500; 0.5103 0.5071 0.9979; 0.5171 0.5077 0.5058; 0.4794 0.7390 0.2478; 0.7354 0.0091 0.7446; 0.7629 0.2452 0.9999; 0.7668 0.2427 0.4988; 0.7572 0.7412 0.0107", "Zr": "0.9901 0.2426 0.2491; 0.0072 0.5118 0.9976; 0.0020 0.7398 0.7477; 0.2527 0.0135 0.2535; 0.2254 0.0023 0.7526; 0.2596 0.2350 0.0034; 0.2335 0.5074 0.2498; 0.2385 0.5017 0.7528; 0.2555 0.7447 0.9905; 0.5180 0.0070 0.9964; 0.5184 0.0115 0.4963; 0.4853 0.7417 0.7472; 0.7493 0.0031 0.2393; 0.7296 0.5049 0.2532; 0.7439 0.5162 0.7597; 0.7641 0.7476 0.5059", "N": "0.1305 0.1109 0.1280; 0.1257 0.8807 0.9030; 0.8704 0.6396 0.8823; 0.8827 0.8702 0.1271", "O": "0.1230 0.1461 0.3808; 0.1331 0.1400 0.6260; 0.1122 0.1470 0.8738; 0.0654 0.4124 0.1780; 0.1836 0.4083 0.4301; 0.0691 0.4048 0.6767; 0.1803 0.4039 0.9333; 0.1245 0.6560 0.1271; 0.1114 0.6381 0.3789; 0.1406 0.6379 0.6257; 0.1186 0.6265 0.8721; 0.1635 0.8935 0.3900; 0.0806 0.8956 0.6404; 0.3970 0.1082 0.1271; 0.3711 0.1146 0.3778; 0.3877 0.1074 0.6247; 0.3613 0.1028 0.8768; 0.3128 0.3347 0.1848; 0.4331 0.3457 0.4291; 0.3177 0.3368 0.6786; 0.4302 0.3398 0.9270; 0.3789 0.6037 0.1254; 0.3605 0.6138 0.3754; 0.3859 0.6087 0.6233; 0.3649 0.6072 0.8747; 0.3166 0.8465 0.1617; 0.4206 0.8545 0.4114; 0.3221 0.8455 0.6661; 0.4203 0.8490 0.9164; 0.6390 0.1393 0.1244; 0.6206 0.1472 0.3740; 0.6357 0.1452 0.6245; 0.6162 0.1440 0.8742; 0.5631 0.4086 0.1766; 0.6821 0.4100 0.4319; 0.5662 0.4102 0.6825; 0.6816 0.4140 0.9340; 0.6283 0.6412 0.1288; 0.6083 0.6466 0.3795; 0.6396 0.6425 0.6304; 0.6083 0.6435 0.8790; 0.5858 0.8939 0.1650; 0.6812 0.9077 0.4170; 0.5766 0.9033 0.6656; 0.6857 0.9045 0.9155; 0.8819 0.1266 0.1224; 0.8694 0.1079 0.3712; 0.8855 0.1070 0.6211; 0.8655 0.1022 0.8743; 0.8149 0.3453 0.1774; 0.9320 0.3418 0.4286; 0.8168 0.3429 0.6774; 0.9262 0.3456 0.9204; 0.8732 0.6030 0.1358; 0.8620 0.6106 0.3792; 0.8906 0.6082 0.6254; 0.9207 0.8495 0.4111; 0.8321 0.8494 0.6779"}}, "run_times": ["one phase's search with PET-MAD, and its r²SCAN+rVV10 relaxations in our DFT code, 10 runs (94 atoms): 1,272 to 9,566 s each on 8 vCPUs (AMD EPYC).", "tighter r²SCAN+rVV10 relaxations of the phases in our DFT code, 4 runs (94 atoms): 117 to 288 s each on 8 vCPUs (Intel Xeon).", "r²SCAN+rVV10 single points in our DFT code, with a search for lower electronic states and Bader charges (94 atoms): 979 s on 16 vCPUs (AMD EPYC).", "the phases, bands and saddle relaxed again in r²SCAN, in our DFT code, with steps from PET-MAD (94 atoms): 923 s on 8 vCPUs (AMD EPYC).", "tighter r²SCAN relaxations of the phases in our DFT code (94 atoms): 351 s on 8 vCPUs (AMD EPYC).", "r²SCAN single points in our DFT code, with a search for lower electronic states (94 atoms): 359 s on 16 vCPUs (AMD EPYC).", "the phases, bands and saddle relaxed again in PBEsol, in our DFT code, with steps from PET-MAD (94 atoms): 706 s on 8 vCPUs (AMD EPYC).", "tighter PBEsol relaxations of the phases in our DFT code (94 atoms): 187 s on 8 vCPUs (AMD EPYC).", "PBEsol single points in our DFT code, with a search for lower electronic states (94 atoms): 81 s on 16 vCPUs (AMD EPYC).", "the phases, bands and saddle relaxed again in LDA, in our DFT code, with steps from PET-MAD (94 atoms): 1,097 s on 8 vCPUs (AMD EPYC).", "tighter LDA relaxations of the phases in our DFT code (94 atoms): 236 s on 8 vCPUs (Intel Xeon).", "LDA single points in our DFT code, with a search for lower electronic states (94 atoms): 80 s on 16 vCPUs (AMD EPYC).", "HSE06 single points in our DFT code, with a search for lower electronic states (94 atoms): 69 s on one H200.", "HSE06 single points in our DFT code, with a search for lower electronic states (94 atoms): 13 s on one H100."]}